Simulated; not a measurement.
{"formula": "TiNbPd14", "space_group": "P4/mmm", "property": "plasma frequency and Fermi velocity", "method": {"name": "r²SCAN", "program": "The DFT code and BoltzTraP2 26.3.1", "known_error": "In our tests on 28 metals, its plasma frequencies missed the measured ones by 13% in the median and were mostly too high, most of all in the magnets Fe and FeSn, at 1.7 and 2.6 times the measured."}, "notes": ["The sums over the Fermi surface are at 300 K, without spin–orbit coupling. The plasma frequency is Drude's, unscreened. All electrons are taken to have one mean free path λ, which isn't calculated. Correlations that make electrons heavier are left out."], "caution": "Some of these results are doubtful; see the notes after them.", "values": {"plasma_frequency_eV": 4.02, "rms_fermi_velocity_1e5_m_per_s": 3.09, "resistivity_times_mean_free_path_1e-16_ohm_m2": 12.0, "lowest_plasma_frequency_eV": 3.31, "highest_plasma_frequency_eV": 4.33, "resistivity_times_mean_free_path_along_best_axis_1e-16_ohm_m2": 11.0, "resistivity_times_mean_free_path_along_worst_axis_1e-16_ohm_m2": 14.5}, "structure": {"cell": {"a": 5.541, "c": 7.817}, "sites": [["Ti", "1a", 0, 0, 0], ["Nb", "1c", 0.5, 0.5, 0], ["Pd", "1b", 0, 0, 0.5], ["Pd", "1d", 0.5, 0.5, 0.5], ["Pd", "2e", 0, 0.5, 0.5], ["Pd", "2f", 0, 0.5, 0], ["Pd", "8r", 0.249, 0.249, 0.2423]], "relaxed_in": "r²SCAN", "starting_structure": "a calculated one from the Alexandria database"}, "ground_state": {"method": "r²SCAN", "program": "dft", "energy_above_hull_meV_per_atom": 35, "magnetic_order": "none"}, "notes_on_the_results": {"notes": ["The plasma frequency is 4.33 eV in the ab plane and 3.31 along c, with a root mean square of 4.02. On their own k-mesh, these sums have 0.97 states per eV and atom at the Fermi level.", "The resistivity times λ is 11.0 × 10⁻¹⁶ Ω m² in the ab plane and 14.5 along c, with a harmonic mean of 12.0.", "A check of the slopes at some points suggests that the interpolation makes the plasma frequency about 4% too low."]}, "run_times": {"this_property": ["r²SCAN single point with band energies, 40 runs (16 atoms, 245 k-points): from 13 s (bands at 40 k-points) to 84 s (bands at 320 k-points) on 16 vCPUs, summing to 28 min.", "BoltzTraP2, band interpolation and Boltzmann transport, 5 runs (16 atoms, 14 bands): from 5 s (100 irreducible k-points) to 23 s (1,404 irreducible k-points) on 4 vCPUs (AMD EPYC), summing to 49 s.", "BoltzTraP2, band interpolation and Boltzmann transport, 2 runs (16 atoms, 14 bands): 65 s (3,672 irreducible k-points) and 8.7 min (10,115 irreducible k-points) on 32 vCPUs (AMD EPYC).", "Together these used 13 vCPU-hours."]}}